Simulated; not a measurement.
{"formula": "Tm(NO3)3", "space_group": "P2_1/c", "property": "refractive index and optical absorption", "method": {"name": "r²SCAN+rVV10 by independent particles, moved to HSE06's gap, without excitons, local fields, phonons or spin–orbit coupling", "program": "our DFT code", "known_error": "We have no test with 4f electrons held in the core, and in our tests on 54 other crystals with direct gaps over 1.2 eV, it missed the refractive index measured below the gap by 3% on average."}, "notes": ["Local fields would lower the index and the absorption most for light polarised perpendicular to its layers. In our tests on four layered semiconductors, that index less the one within the layers was 0.2 to 0.6 too high, so a large birefringence may be half the real one, and a small one many times too small or of the wrong sign. The 4f electrons of Tm are held in the core, so every transition from or to them is missing, and the real crystal can absorb light below these onsets.", "The nitrate ion also absorbs light near 4.1 eV, by an excitation within the ion, which a band gap leaves out (in water at 303 nm: Holliman et al., 2017, Sci. Rep. 7, 11105).", "The remaining notes are on the crystal's structure and ground state.", "Tm is calculated as trivalent, with its 4f electrons held in the core, so their moment and levels are left out. Its PAW file is pslibrary's, regenerated with an added f projector that was set by agreement with VASP.", "Tm's empty 4f level may really lie below the conduction band, and narrow the gap.", "The gap in r²SCAN+rVV10 is usually too narrow, unless a real 4f level lies inside it."], "values": {"refractive_index_at_long_wavelengths": 1.7, "electronic_permittivity": 2.9, "refractive_index_at_589_nm": 1.73, "refractive_index_at_589_nm_by_polarisation": {"along b": 1.68, "at 36° from a": 1.7, "at 39° from c": 1.81}, "birefringence_at_long_wavelengths": 0.126, "birefringence_at_589_nm": 0.135, "abbe_number": 39, "onset_of_direct_absorption_at_1_per_μm_eV": 5.52, "onset_above_band_gap_eV": 0.16, "onset_of_direct_absorption_at_10_per_μm_eV": 6.14, "direct_absorption_at_589_nm_per_μm": 0, "efficiency_of_an_ideal_solar_cell_0.5_μm_thick_by_direct_absorption_percent": 0.0}, "structure": {"cell": {"a": 10.823, "b": 6.004, "c": 9.417, "beta": 92.86}, "sites": [["Tm", "4e", 0.2362, 0.1784, 0.211], ["N", "4e", 0.0093, 0.1121, 0.6731], ["N", "4e", 0.2875, 0.73, 0.1965], ["N", "4e", 0.3842, 0.2158, 0.9705], ["O", "4e", 0.0496, 0.2591, 0.0813], ["O", "4e", 0.0804, 0.0687, 0.7796], ["O", "4e", 0.096, 0.5331, 0.8413], ["O", "4e", 0.22, 0.6768, 0.6014], ["O", "4e", 0.2649, 0.2339, 0.9547], ["O", "4e", 0.3132, 0.5291, 0.1893], ["O", "4e", 0.33, 0.6538, 0.7975], ["O", "4e", 0.4252, 0.1526, 0.0892], ["O", "4e", 0.4463, 0.2375, 0.3703]], "relaxed_in": "r²SCAN+rVV10", "starting_structure": "a calculated one from the Materials Project"}, "ground_state": {"method": "r²SCAN+rVV10", "program": "our DFT code", "energy_above_hull_meV_per_atom": 0, "magnetic_order_without_4f_moments": "none"}, "notes_on_the_results": {"notes": ["Every transition is moved up by 1.45 eV, which makes the least direct gap 5.35 eV, as in HSE06. That is also its band gap.", "The transition across r²SCAN+rVV10's least direct gap, at Γ, is forbidden or nearly so: its Kane energy 2|p|²/m is under 0.01 eV. The first transition at that point whose mean Kane energy is 1 eV or more lies 1.07 eV higher.", "Some polarisation reaches 1 per μm at 5.47 eV, and at 5.67 eV all of them do, a spread of 0.20 eV. The first polarisation lies at 4° from c and the last at 22° from a, 61° apart.", "Up to 12 eV, the mean ε₂, smoothed by 0.1 eV, has peaks of 7.0 at 7.0 eV and 1.7 at 10.2 eV.", "The onsets share the error of HSE06's gap. In our tests on crystals other than halides to which it gave 4 to 6 eV, HSE06 missed 14 measured band gaps by 0.4 eV on average, nearly always too narrow, and 28 edges of absorption by as much, either way."]}, "run_times": {"this_property": ["Our DFT code, HSE06 single point with band energies (52 atoms, 12 k-points, bands at 6 k-points): 7.2 min on 16 vCPUs (AMD EPYC).", "Our DFT code, r²SCAN+rVV10 single point with independent-particle optics (52 atoms, 32 k-points, 16-point k-mesh for the optics, 319 bands, k·p interpolation between the k-points): 60 s on 16 vCPUs (AMD EPYC).", "Our DFT code, r²SCAN+rVV10 single point with independent-particle optics (52 atoms, 32 k-points, 1 k-point for the optics, 103 empty bands): 42 s on 16 vCPUs (AMD EPYC).", "Together these used 2.4 vCPU-hours."]}}